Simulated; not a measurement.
{"formula": "HgBr2", "space_group": "P-3m1", "property": "Seebeck coefficient against doping and temperature", "of": {"carriers": "electrons"}, "method": {"name": "Boltzmann equation at a constant relaxation time, on r²SCAN's bands with spin–orbit coupling and without rVV10", "program": "The DFT code and BoltzTraP2 26.3.1", "known_error": "In our only tests with gaps over 1 eV in r²SCAN, on three oxides and TiCoSb, whose gaps reach 2.2 eV, it fell short of all 14 measured coefficients, typically by a third."}, "notes": ["BoltzTraP2 interpolated the bands from 290 k-points that symmetry leaves distinct, and misses further points near the edges by about 1 meV.", "Each mass is that of one parabolic band with as many electrons and the same conductivity or Seebeck coefficient.", "The values without an axis are for grains of all orientations side by side.", "While one sign of carrier conducts, the coefficient depends on how the relaxation time changes with energy, and not on its length. The second set of values has scattering in proportion to the density of states, which in doped crystals missed measurements by more, nearly always falling short, and sometimes had the wrong sign.", "Doping only moves the Fermi level in the static crystal's bands, which is crude at 10²¹ per cm³. Phonon drag and polarons are left out, and whether the crystal can be so doped or so heated isn't calculated.", "The remaining notes are on the crystal's structure and ground state.", "The gap of a halide in r²SCAN+rVV10 is typically 25 to 35% too narrow, by our tests.", "With spin–orbit coupling a gap in r²SCAN+rVV10 is usually too narrow, so it needn't be nearer the real one than the gap without."], "caution": "Some of these results are doubtful; see the notes after them.", "structure": {"cell": {"a": 4.036, "c": 6.243}, "sites": [["Hg", "1a", 0, 0, 0], ["Br", "2d", "1/3", "2/3", 0.2551]], "relaxed_in": "r²SCAN+rVV10", "starting_structure": "a calculated one from the Materials Project"}, "values": {"net_doping_per_cm3": [1e+18, 1e+19, 1e+20, 1e+21], "seebeck_coefficient_microvolt_per_K": {"300 K": [-324, -145, -40, null], "600 K": [-416, -225, -80, null], "900 K": [-478, -284, -130, null]}, "seebeck_coefficient_with_scattering_by_density_of_states_microvolt_per_K": {"300 K": [-274, -104, -17, null], "600 K": [-362, -174, -36, null], "900 K": [-414, -221, -58, null]}, "seebeck_coefficient_by_axis_microvolt_per_K": {"a": {"300 K": [-325, -145, -40, null], "600 K": [-416, -225, -81, null], "900 K": [-478, -285, -132, null]}, "c": {"300 K": [-324, -144, -39, null], "600 K": [-415, -224, -79, null], "900 K": [-476, -282, -126, null]}}, "conductivity_over_relaxation_time_1e18_per_ohm_m_s": {"300 K": [0.1, 0.99, 8.3, null], "600 K": [0.095, 0.93, 8.0, null], "900 K": [0.087, 0.86, 7.3, null]}, "conductivity_over_relaxation_time_by_axis_1e18_per_ohm_m_s": {"a": {"300 K": [0.1, 0.98, 8.3, null], "600 K": [0.095, 0.93, 8.0, null], "900 K": [0.087, 0.86, 7.4, null]}, "c": {"300 K": [0.1, 0.99, 8.3, null], "600 K": [0.096, 0.94, 8.0, null], "900 K": [0.087, 0.86, 7.3, null]}}, "fermi_level_above_the_conduction_band_bottom_eV": {"300 K": [-0.03, 0.05, 0.26, null], "600 K": [-0.12, 0.01, 0.25, null], "900 K": [-0.23, -0.04, 0.22, null]}, "conductivity_mass_in_electron_masses": {"300 K": [0.28, 0.29, 0.34, null], "600 K": [0.3, 0.3, 0.35, null], "900 K": [0.32, 0.33, 0.38, null]}, "seebeck_mass_in_electron_masses": {"300 K": [0.27, 0.27, 0.29, null], "600 K": [0.27, 0.28, 0.3, null], "900 K": [0.29, 0.3, 0.36, null]}, "highest_power_factor_over_relaxation_time_1e10_W_per_m_K2_s": {"300 K": 2.1, "600 K": 14, "900 K": 35}, "doping_at_that_power_factor_per_cm3": {"300 K": 1e+19, "600 K": 4e+20, "900 K": 6e+20}, "seebeck_coefficient_at_that_power_factor_microvolt_per_K": {"300 K": -135, "600 K": -77, "900 K": -111}, "with_a_coefficient_of_at_least_100_microvolt_per_K": {"highest_power_factor_over_relaxation_time_1e10_W_per_m_K2_s": {"600 K": 5.7}, "doping_at_that_power_factor_per_cm3": {"600 K": 4e+19}, "seebeck_coefficient_at_that_power_factor_microvolt_per_K": {"600 K": -134}}, "gap_of_these_bands_eV": 1.9}, "ground_state": {"method": "r²SCAN+rVV10", "program": "dft", "energy_above_hull_meV_per_atom": 19, "magnetic_order": "none"}, "notes_on_the_results": {"notes": ["The bands have a gap of 1.90 eV, against a gap of 2.02 eV without spin–orbit coupling.", "Within 0.3 eV of their bottom, the conduction bands have minima at Γ (one valley).", "A null Seebeck coefficient at one doping is where the Fermi level would lie over 0.5 eV beyond the gap, which wasn't calculated.", "The highest power factor is sought among the dopings of 10¹⁷ to 10²¹ per cm³ that give the coefficient the carriers' own sign, and leave the Fermi level within 0.5 eV of the gap. At 600 and 900 K it is still rising at one of those limits. At 600 K its coefficient is under 100 μV/K in size, so the carriers' own conduction of heat would leave a poor thermoelectric.", "The remaining notes are on the crystal's structure and ground state.", "The crystal's relaxation began in space group P3 with 9 atoms in the primitive cell, and ended within 0.03 Å of the higher symmetry of space group P-3m1.", "The crystal lies 19 meV per atom above another structure of this formula, a measured one (COD 1536375) in space group Cmc2_1."]}, "run_times": {"this_property": ["r²SCAN single point, 2 runs (3 atoms): 6 s (144 k-points) and 6 s (450 k-points) on 4 vCPUs (AMD EPYC).", "r²SCAN single point with band energies, 4 runs (3 atoms, 144 k-points): from 5 s (bands at 38 k-points) to 7 s (bands at 103 k-points) on 4 vCPUs (AMD EPYC), summing to 23 s.", "r²SCAN+SOC single point with band energies, 2 runs (3 atoms, 144 k-points): 10 s (bands at 83 k-points) and 11 s (bands at 54 k-points) on 4 vCPUs (Intel Xeon).", "r²SCAN+SOC single point with band energies (3 atoms, 144 k-points, bands at 193 k-points): 9 s on 16 vCPUs (Intel Xeon).", "BoltzTraP2, band interpolation and Boltzmann transport (3 atoms, 5 bands, 290 irreducible k-points): 4 s on 4 vCPUs (AMD EPYC).", "BoltzTraP2, band interpolation and search for valleys (3 atoms, 5 bands, 290 irreducible k-points): 2 s on 4 vCPUs (AMD EPYC).", "Together these used 6.5 vCPU-minutes."]}}